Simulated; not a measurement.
{"title": "The residual resistivity of CoSi (B20) with N between the sites, 12.0 for each 100 of all its sites", "composition, at.%": {"Co": 44.7, "Si": 44.7, "N": 10.7}, "the perfect crystal": "CoSi (B20), P2_13 (198)", "series": ["The residual resistivity of CoSi (B20) with N between the sites", "The residual resistivity of CoSi (B20) with defects, about 12 for each 100 of all the crystal's sites", "The residual resistivity of conductors with N between the sites, about 12 for each 100 of all the crystal's sites"], "method": "The Kubo–Greenwood formula, summed by our own script on the levels and velocities of plane-wave PAW DFT in VASP 6.6.1, in PBEsol, r²SCAN and LDA, all on structures that PBEsol relaxed at 520 eV on 2×2×2 k-points. Each method has one self-consistent run on each cell, on 8 other inequivalent k-points, at 400 eV, with a Gaussian smearing of 0.1 eV and the PBE PAW datasets N, Si and Co. The moments are collinear and began parallel, but were free to turn over, and no other magnetic order was tried. Each spin's resistivity is fitted alone, and the two are combined in parallel, as if no spin flipped. PBEsol comes first, since r²SCAN tends to overestimate metals' moments. Since weak moments are easily lost, each run's charge first settled without spin, and moments of 0.8 μB on each Co then had 20 steps of plain mixing, before Pulay's. The atoms' relaxation lacked that care, and may have had smaller moments or none. The perfect crystal was run without spin. A periodic cell conducts perfectly by itself, so each one's conductivity, as a mean over directions, was summed with an added scattering rate η of 0.1 to 0.5 eV (a Lorentzian's half width), and fitted to 1/(ρ + aη) + cη. The result is the cells' mean ρ, and the extrapolation is our own. The atoms are at rest, so it leaves out phonons, as well as grain boundaries, surfaces, spin–orbit coupling and localisation beyond the cell.", "structures found by": "Three supercells of different shapes each had 96 Co and 96 Si sites. In each, 23 N atoms were put at random, but at least 2.45 Å apart, on images of one place. That place is the lowest that the learned potential PET-MAD found for a lone one, by relaxing it from 8 holes and points between neighbours. Each cell was shaken and relaxed on PET-MAD, and PBEsol then relaxed its atoms and its cell. The disorder is frozen in, and wasn't annealed. We didn't calculate whether the crystal would hold so much, or would hold it in this form, so a real film may instead have other defects, clusters or a second phase.", "our tests": "We compared about 680 of our results with about 3 defects for each 100 sites, in PBEsol, with the dilute limit by another method and program, which they needn't match exactly. In hosts with ample carriers, about 530 defects with no spin gave a median of 0.99 times that limit, with four fifths between 0.78 and 1.22 times, and all between 0.3 and 2.5. Another 70 weak scatterers, whose limit is under 5 µΩ·cm, gave 0.8 to 2.3 times, and 34 that were run with spin 0.2 to 1.9. In semimetals and other hosts with few carriers, 46 gave 0.1 to 3.3 times. That leaves out the cases that we call unresolved and ten whose guests lay in another place, and no larger amount was compared. The functionals share these errors, so their spread is no bound on them.", "lab check": "This method narrowly passed its lab check on crystals. r²SCAN (or PBEsol, for three with moments) was off by a factor of 1.32 on average, where our limit for passing is 1.35, against the measured residual resistivities of 21 crystals with 2 to 26% of vacancies or solutes. It gave 0.6 to 1.3 times the measured value, but 3.5 times for one nitride whose perfect crystal is unstable. It put in the right order all ten pairs that differ only in amount, and whose measured values differ by over 20%. None had interstitials or exchanged atoms, and none was of NiAl, TiN, Ru, Mo, Rh or Ir.", "doubts": ["Its moments began parallel, and its electrons' spins never flip. Unaligned moments or spin–orbit coupling could raise the value. r²SCAN tends to overestimate metals' moments.", "Some of these results are doubtful; see the notes after them."], "results": {"PBEsol": {"the residual resistivity, in µΩ·cm": 342, "the same from each cell alone, µΩ·cm": [330, 364, 333], "the same from η of 0.2 to 0.6 eV, µΩ·cm": 335, "the same for each spin alone, along the starting moments and against them, as a mean over the cells with spin, µΩ·cm": [680, 690], "the same for the perfect crystal, which should give zero, µΩ·cm": 312.3, "states at the Fermi level, per eV and atom": 0.4, "the perfect crystal's states there": 0.16, "mean and largest size of an atom's moment, μB": [0.0, 0.16], "each cell's net moment and the sum of its atoms' moments' sizes, μB": [[0.1, 0.1]]}, "r²SCAN": {"the residual resistivity, in µΩ·cm": 448, "the same from each cell alone, µΩ·cm": [447, 489, 407], "the same from η of 0.2 to 0.6 eV, µΩ·cm": 426, "the same for each spin alone, along the starting moments and against them, as a mean over the cells with spin, µΩ·cm": [720, 1200], "the same for the perfect crystal, which should give zero, µΩ·cm": 372.7, "states at the Fermi level, per eV and atom": 0.3, "the perfect crystal's states there": 0.15, "mean and largest size of an atom's moment, μB": [0.11, 1.05], "each cell's net moment and the sum of its atoms' moments' sizes, μB": [[16.5, 22.3], [11.9, 22.4], [16.7, 23.3]]}, "LDA": {"the residual resistivity, in µΩ·cm": 337, "the same from each cell alone, µΩ·cm": [326, 360, 327], "the same from η of 0.2 to 0.6 eV, µΩ·cm": 330, "the same for each spin alone, along the starting moments and against them, as a mean over the cells with spin, µΩ·cm": [680, 670], "the same for the perfect crystal, which should give zero, µΩ·cm": 291.0, "states at the Fermi level, per eV and atom": 0.4, "the perfect crystal's states there": 0.17, "mean and largest size of an atom's moment, μB": [0.0, 0.01], "each cell's net moment and the sum of its atoms' moments' sizes, μB": [[0.0, 0.0], [0.0, 0.0], [0.0, 0.0]]}}, "the methods' range, as % of their mean": 30, "the resistivity over the number of defects for each 100 of all the sites, µΩ·cm": {"PBEsol": 29, "r²SCAN": 37, "LDA": 28}, "each element's rough share of the states at the Fermi level within the atoms' spheres, in PBEsol, %": {"Co": 91, "Si": 5, "N": 4}, "the relaxed cells, in PBEsol": {"density, g/cm³": 6.37, "the perfect crystal's density, g/cm³": 6.85, "swelling over the perfect crystal with as many sites, % by volume (unsure by 0.5 points or more)": 11.6, "a guest's mean number of host atoms within 1.25 times its distance from the second nearest": {"Si": 2.1, "Co": 2.4}, "the largest principal strain of any cell against the perfect crystal, at equal volumes, % (unsure by up to 2 points)": 1.8, "rms move of the atoms from their sites, Å": 0.27, "shortest and typical distance from an atom of the first element to the nearest of the second, Å": {"N–N": [2.48, 2.89], "N–Co": [1.79, 1.87], "N–Si": [1.7, 1.74], "Co–Co": [2.41, 2.62], "Co–Si": [2.11, 2.26], "Si–Si": [2.45, 2.63]}}, "the first cell": {"vectors, Å": [[-0.148, -9.02, -9.14], [0.077, -9.132, 9.255], [-13.555, -0.053, -0.168]], "atoms, Å": [["N", -12.01, -12.91, 2.29], ["N", -3.9, -4.97, 4.14], ["N", -11.9, -1.91, -0.91], ["N", -3.88, -11.57, 6.07], ["N", -5.91, -4.56, -2.03], ["N", -2.99, -8.89, 6.33], ["N", -6.03, -9.2, -1.67], ["N", -7.37, -8.29, 7.1], ["N", -3.14, -3.89, 1.98], ["N", -9.74, -3.02, -2.56], ["N", -1.64, -10.54, 0.08], ["N", -9.1, -10.86, -6.12], ["N", -0.69, -9.49, -8.32], ["N", -1.55, -13.86, -1.61], ["N", -9.09, -14.88, -1.69], ["N", -11.41, -5.26, 1.4], ["N", -1.47, -10.68, 4.97], ["N", -7.74, -8.51, -7.08], ["N", -9.34, -8.29, 3.81], ["N", -6.12, -3.99, 2.98], ["N", -11.76, -15.48, -0.77], ["N", -4.64, -10.81, -6.11], ["N", -9.66, -9.47, -3.74], ["Si", -5.35, -9.84, 3.71], ["Si", -6.08, -12.98, 1.6], ["Si", -8.36, -12.1, 2.93], ["Si", -7.58, -10.71, 0.65], ["Si", -5.01, -5.44, -0.81], ["Si", -6.04, -8.09, -3.01], ["Si", -8.42, -7.59, -1.63], ["Si", -7.57, -6.04, -4.01], ["Si", -5.38, -5.54, 3.44], ["Si", -6.11, -8.48, 1.42], ["Si", -8.25, -7.59, 2.64], ["Si", -7.51, -6.14, 0.51], ["Si", -5.3, -14.4, -0.58], ["Si", -6.07, -8.38, 5.93], ["Si", -8.76, -16.49, -1.2], ["Si", -7.38, -6.09, 5.21], ["Si", -5.16, -9.86, 8.39], ["Si", -6.36, -3.56, -3.35], ["Si", -8.32, -3.11, -1.54], ["Si", -7.58, -10.52, 5.05], ["Si", -5.25, -9.62, -4.94], ["Si", -6.04, -3.9, 1.2], ["Si", -7.98, -12.19, -5.93], ["Si", -7.49, -1.73, 0.6], ["Si", -4.99, -10.02, -0.54], ["Si", -6.04, -12.91, -2.81], ["Si", -8.41, -12.16, -1.43], ["Si", -7.65, -10.65, -3.65], ["Si", -5.24, -14.39, 3.83], ["Si", -6.08, -8.4, -7.61], ["Si", -8.43, -7.38, -5.96], ["Si", -7.49, -15.13, 0.78], ["Si", -0.8, -9.5, 3.83], ["Si", -1.58, -12.97, 1.68], ["Si", -3.81, -12.1, 3.03], ["Si", -3.09, -10.74, 0.98], ["Si", -0.74, -5.24, -0.7], ["Si", -1.58, -8.31, -2.99], ["Si", -3.7, -7.52, -1.6], ["Si", -2.94, -6.05, -3.89], ["Si", -0.85, -5.21, 3.94], ["Si", -1.63, -8.29, 1.62], ["Si", -3.93, -7.62, 2.78], ["Si", -2.96, -6.2, 0.52], ["Si", -0.47, -14.43, -0.38], ["Si", -1.35, -8.28, 6.35], ["Si", -3.8, -7.71, 7.69], ["Si", -3.15, -6.15, 5.3], ["Si", -0.59, -9.67, 8.35], ["Si", -1.52, -3.87, -2.99], ["Si", -3.63, -2.71, -1.5], ["Si", -3.14, -10.28, 5.19], ["Si", -0.79, -9.7, -5.16], ["Si", -1.42, -3.93, 1.69], ["Si", -3.63, -12.16, -5.65], ["Si", -2.92, -1.6, 0.85], ["Si", -0.6, -9.5, -0.83], ["Si", -1.64, -12.73, -2.94], ["Si", -3.87, -12.12, -1.37], ["Si", -2.95, -10.48, -3.66], ["Si", -0.76, -5.29, -5.28], ["Si", -1.76, -8.24, -7.59], ["Si", -3.88, -7.47, -6.13], ["Si", -3.06, -15.19, 0.81], ["Si", -9.85, -9.95, 3.67], ["Si", -10.47, -12.9, 1.49], ["Si", -13.01, -11.83, 3.2], ["Si", -12.1, -10.61, 0.68], ["Si", -9.76, -5.44, -0.89], ["Si", -10.76, -8.26, -3.08], ["Si", -12.88, -7.55, -1.78], ["Si", -12.11, -6.24, -4.0], ["Si", -9.76, -5.23, 3.71], ["Si", -10.69, -8.4, 1.41], ["Si", -12.96, -7.46, 2.9], ["Si", -12.23, -6.31, 0.3], ["Si", -10.26, -14.28, -0.54], ["Si", -10.52, -8.23, 6.07], ["Si", -12.99, -16.57, -1.61], ["Si", -12.11, -6.09, 5.18], ["Si", -9.83, -0.95, -0.98], ["Si", -10.78, -4.15, -3.36], ["Si", -12.91, -3.19, -1.63], ["Si", -11.9, -10.54, 5.15], ["Si", -10.07, -9.63, -5.4], ["Si", -10.31, -3.93, 1.58], ["Si", -12.99, -12.06, -6.04], ["Si", -12.03, -1.9, 0.87], ["Si", -9.89, -9.87, -0.7], ["Si", -10.7, -12.93, -3.27], ["Si", -12.9, -12.0, -1.62], ["Si", -12.1, -10.73, -3.9], ["Si", -9.72, -14.39, 3.81], ["Si", -10.65, -8.48, -7.57], ["Si", -12.97, -7.61, -6.16], ["Si", -11.96, -15.52, 1.03], ["Co", -8.34, -12.98, 0.73], ["Co", -7.42, -9.88, 2.74], ["Co", -5.25, -10.79, 1.58], ["Co", -6.18, -12.06, 3.79], ["Co", -8.11, -8.32, -3.83], ["Co", -7.62, -5.36, -1.82], ["Co", -5.09, -6.09, -2.99], ["Co", -6.15, -7.47, -0.69], ["Co", -8.44, -8.49, 0.54], ["Co", -7.66, -5.4, 2.8], ["Co", -5.19, -6.31, 1.32], ["Co", -6.26, -7.53, 3.69], ["Co", -8.32, -8.25, 5.33], ["Co", -7.36, -14.14, -1.54], ["Co", -5.34, -15.35, -2.74], ["Co", -6.3, -16.63, -0.59], ["Co", -8.41, -12.97, 5.14], ["Co", -7.45, -10.1, 7.6], ["Co", -5.54, -10.59, 5.99], ["Co", -6.05, -2.88, -0.9], ["Co", -8.29, -4.0, 0.55], ["Co", -7.29, -9.86, -5.85], ["Co", -5.3, -1.62, 1.29], ["Co", -6.06, -11.74, -4.71], ["Co", -8.37, -13.0, -3.87], ["Co", -7.72, -9.92, -1.55], ["Co", -5.05, -10.62, -2.75], ["Co", -6.14, -12.07, -0.55], ["Co", -8.67, -8.67, -8.66], ["Co", -7.46, -14.35, 2.97], ["Co", -5.24, -15.3, 1.66], ["Co", -6.06, -7.42, -5.17], ["Co", -3.84, -12.96, 0.78], ["Co", -3.08, -9.71, 2.92], ["Co", -0.71, -10.63, 1.84], ["Co", -1.57, -12.31, 3.95], ["Co", -3.8, -8.29, -3.86], ["Co", -2.82, -5.26, -1.65], ["Co", -0.68, -6.15, -2.95], ["Co", -1.53, -7.45, -0.72], ["Co", -3.87, -8.44, 0.61], ["Co", -2.88, -5.64, 2.66], ["Co", -0.71, -6.19, 1.61], ["Co", -1.65, -7.38, 3.93], ["Co", -4.14, -8.27, 4.88], ["Co", -3.25, -14.54, -1.58], ["Co", -0.87, -15.14, -2.89], ["Co", -1.65, -16.43, -0.55], ["Co", -3.84, -13.14, 5.03], ["Co", -2.8, -9.73, 8.12], ["Co", -0.33, -10.75, 6.43], ["Co", -1.53, -2.99, -0.68], ["Co", -3.99, -3.87, 0.35], ["Co", -2.92, -9.63, -6.11], ["Co", -0.79, -10.92, -7.2], ["Co", -1.59, -11.82, -4.92], ["Co", -3.87, -12.73, -3.51], ["Co", -2.85, -9.72, -1.49], ["Co", -0.67, -10.61, -2.83], ["Co", -1.6, -12.16, -0.66], ["Co", -3.96, -8.33, -8.4], ["Co", -2.89, -14.36, 3.0], ["Co", -0.67, -15.28, 1.75], ["Co", -1.65, -7.45, -5.24], ["Co", -13.04, -12.86, 0.59], ["Co", -12.09, -9.67, 2.89], ["Co", -9.78, -10.7, 1.55], ["Co", -10.68, -12.17, 3.81], ["Co", -12.92, -8.48, -3.98], ["Co", -12.01, -5.32, -1.8], ["Co", -9.75, -6.24, -3.15], ["Co", -10.69, -7.61, -0.84], ["Co", -12.94, -8.42, 0.58], ["Co", -12.21, -5.19, 3.05], ["Co", -9.67, -6.3, 1.4], ["Co", -10.89, -7.28, 3.73], ["Co", -12.94, -8.36, 5.16], ["Co", -12.09, -14.07, -1.95], ["Co", -9.78, -6.08, 5.78], ["Co", -10.69, -17.04, -0.46], ["Co", -12.93, -3.94, -4.03], ["Co", -11.91, -9.53, 7.24], ["Co", -9.68, -10.46, 5.9], ["Co", -10.51, -3.23, -0.61], ["Co", -12.92, -4.11, 0.65], ["Co", -12.12, -9.84, -6.22], ["Co", -9.76, -1.78, 1.31], ["Co", -10.78, -12.04, -5.44], ["Co", -13.06, -12.9, -3.96], ["Co", -12.03, -9.79, -1.68], ["Co", -9.81, -11.0, -2.7], ["Co", -10.78, -12.07, -0.62], ["Co", -12.78, -8.47, -8.28], ["Co", -12.0, -14.57, 3.09], ["Co", -9.75, -15.15, 1.59], ["Co", -10.68, -7.43, -5.48]]}, "notes_on_the_results": {"doubts": ["Above about 300 µΩ·cm, localisation and the functionals' too small gaps matter, so the true value may be far higher.", "The perfect crystal should give zero, but gives 310 µΩ·cm in PBEsol, 370 µΩ·cm in r²SCAN and 290 µΩ·cm in LDA, as the fit can take low transitions between a crystal's own bands for scattering. But these cells' spectrum in PBEsol is flat on average up to 0.3 eV, and each method's value is within 10% of what its lowest 0.05 eV gives with no fit, so the fit probably doesn't err so here.", "The perfect crystal has few or slow carriers, which so few k-points sample poorly, so with few or weak defects the value may be off severalfold.", "A relaxation stopped early, with forces of up to 0.16 eV/Å and pressures of up to 0.4 GPa."]}, "run_times": ["relaxations with the learned potential PET-MAD, and not DFT, 5 runs (57 to 215 atoms): 34 to 132 s each on 4 vCPUs (AMD EPYC).", "PBEsol test for moments, in VASP, 4 runs (192 to 215 atoms): 1,492 to 2,955 s each on 32 vCPUs (AMD EPYC, Intel Xeon).", "PBEsol relaxation, in VASP, 12 runs (192 to 215 atoms): 610 to 7,482 s each on 32 vCPUs (AMD EPYC, Intel Xeon).", "r²SCAN single point with optical matrix elements, in VASP, 6 runs (192 to 215 atoms): 1,441 to 17,541 s each on 32 vCPUs (AMD EPYC).", "PBEsol single point with optical matrix elements, in VASP, 6 runs (192 to 215 atoms): 1,118 to 6,783 s each on 32 vCPUs (AMD EPYC, Intel Xeon).", "LDA single point with optical matrix elements, in VASP, 6 runs (192 to 215 atoms): 1,135 to 7,162 s each on 32 vCPUs (AMD EPYC, Intel Xeon)."]}